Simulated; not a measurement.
{"formula": "La6Ir3Sb", "space_group": "P2_1/m", "property": "Mössbauer parameters", "of": {"nucleus": "193Ir"}, "method": {"name": "r²SCAN", "program": "dft", "known_error": "These runs use's own PAW data, which differ from the ground state's."}, "notes": ["Spin–orbit coupling is left out, which can move the gradients at and beside Ir and Sb. In our tests it moved some heavy elements' by next to nothing, and Bi's in Bi₂Se₃ by over half."], "structure": {"cell": {"a": 11.971, "b": 4.325, "c": 12.371, "beta": 107.37}, "sites": [["La", "2e", 0.0327, 0.25, 0.3961], ["La", "2e", 0.1055, 0.25, 0.9464], ["La", "2e", 0.359, 0.25, 0.5421], ["La", "2e", 0.5801, 0.25, 0.9119], ["La", "2e", 0.7182, 0.25, 0.2308], ["La", "2e", 0.7906, 0.25, 0.7386], ["Ir", "2e", 0.0414, 0.25, 0.1666], ["Ir", "2e", 0.3432, 0.25, 0.9176], ["Ir", "2e", 0.8169, 0.25, 0.5025], ["Sb", "2e", 0.4449, 0.25, 0.3085]], "relaxed_in": "r²SCAN", "starting_structure": "a calculated one from the Alexandria database"}, "values": {"sites": {"Ir1": {"isomer_shift_mm_per_s": 3.47, "quadrupole_splitting_mm_per_s": -2.71, "Vzz_1e21_V_per_m2": -17.6, "asymmetry": 0.06, "Vzz_axis": "at 57° to its shortest bond (to La)"}, "Ir2": {"isomer_shift_mm_per_s": 3.72, "quadrupole_splitting_mm_per_s": 2.52, "Vzz_1e21_V_per_m2": 15.3, "asymmetry": 0.64, "Vzz_axis": "along b"}, "Ir3": {"isomer_shift_mm_per_s": 3.22, "quadrupole_splitting_mm_per_s": -3.63, "Vzz_1e21_V_per_m2": -23.2, "asymmetry": 0.3, "Vzz_axis": "towards a neighbouring La"}}, "mean_isomer_shift_mm_per_s": 3.47}, "ground_state": {"method": "r²SCAN", "program": "dft", "energy_above_hull_meV_per_atom": 6, "magnetic_order": "none"}, "notes_on_the_results": {"notes": ["The parameters are for atoms at rest. Velocities are for the γ ray of 73 keV. The splitting has the sign of eQVzz, for the ground level's tabulated quadrupole moment Q of +751 mb (Stone, IAEA, INDC(NDS)-0833, 2021). A site's number counts its element's sites in the structure's order.", "By Löwdin's projections in the DFT code, Ir1's d orbitals hold 8.17 electrons, and dxy + dx²−y² − (dxz + dyz)/2 − dz² is −0.04, with z along the axis of Vzz; Ir2's d orbitals hold 8.11 electrons, and dxy + dx²−y² − (dxz + dyz)/2 − dz² is +0.02, with z along the axis of Vzz; Ir3's d orbitals hold 8.12 electrons, and dxy + dx²−y² − (dxz + dyz)/2 − dz² is 0.00, with z along the axis of Vzz. These counts move charge from anions to cations, so they compare only between sites with like neighbours, and to about 0.03 electron. A positive imbalance makes Vzz more positive, but uneven p orbitals, which aren't counted, often outweigh it.", "The isomer shift is against Ir metal, from the density at the nucleus by a straight line that is fitted to the measured shifts of 7 sites. So few sites make the known error itself unsure, and five of them are complex ions, which we calculated in salts of our own choice."]}, "run_times": {"this_property": ["r²SCAN single point with electric field gradients (20 atoms, 336 k-points): 2.7 min on 16 vCPUs (Intel Xeon).", "r²SCAN single point with electric field gradients on a coarser k-mesh as a check (20 atoms, 144 k-points): 3.7 min on 4 vCPUs (Intel Xeon).", "r²SCAN single point (20 atoms, 144 k-points): 28 s on 16 vCPUs (AMD EPYC).", "Together these used 65 vCPU-minutes."]}}